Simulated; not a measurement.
{"formula": "SnS2", "space_group": "P-3m1", "property": "the elastic constants, and the bulk, shear and Young's moduli", "method": {"name": "small strains, starting from the crystal as relaxed in r²SCAN", "program": "our DFT code", "run_in": "r²SCAN", "as_run": ["Our DFT code strained the relaxed crystal, in r²SCAN."], "by_quantity": ["bulk modulus: r²SCAN, Hill's mean"], "in_general": "The cell is strained slightly along each independent direction, its atoms are relaxed, and the elastic constants are read from the stresses, in the ground state's own method and magnetic order. The moduli are Hill's means for a dense polycrystal at 0 K. They say how a perfect crystal gives at first, and nothing of when it yields or breaks. Our DFT code, VASP or ABINIT gives the forces and stresses, and our own scripts fit the constants to them. Outside our DFT code they also relax the atoms, and they correct VASP's stress for its cutoff."}, "notes": ["Our DFT code strained the relaxed crystal, in r²SCAN."], "caution": "Some of these results are doubtful; see the notes after them.", "values": {"bulk_modulus_in_GPa": 25, "shear_modulus_in_GPa": 17, "Young's_modulus_in_GPa": 42}, "structure": {"cell": {"a": 3.673, "c": 6.275}, "sites": [["Sn", "1a", 0, 0, 0], ["S", "2d", "1/3", "2/3", 0.233]], "relaxed_in": "r²SCAN", "starting_structure": "a measured one from the Crystallography Open Database"}, "notes_on_the_results": {"notes": ["Elastic constants in GPa (atoms relaxed under strains of about 1%, x along a and y in the plane of a and b): C₁₁ = 126, C₁₂ = 32.2, C₁₃ = 4.7, C₃₃ = 12.5, C₄₄ = 4.6, C₁₄ = −0.3.", "A polycrystal, by Hill's mean: bulk modulus 25.2 GPa, shear modulus 17.1 GPa, Young's modulus 41.9 GPa, Poisson's ratio 0.22. The crystal is so anisotropic that the mean is only a rough guide, since Reuss's and Voigt's bounds put the bulk modulus between 11.7 and 38.6 GPa and the shear modulus between 8.3 and 26.0 GPa."]}, "run_times": {"this_calculation": ["Our DFT code, r²SCAN relaxation in a fixed cell for the elastic constants, 5 runs (3 atoms, 288 k-points): from 2 s (1 step) to 13 s (4 steps) on 4 vCPUs (AMD EPYC), summing to 46 s."]}}